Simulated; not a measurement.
{"formula": "AlAs", "space_group": "P6_3mc", "property": "point defect", "of": {"defect": "interstitial As"}, "method": {"name": "r²SCAN supercell at one k-point, searched from several starting structures in PBEsol, corrected for its size, and set against HSE06's band edges", "program": "VASP 6.6.1, with our DFT code for the band edges and the permittivity, and pydefect 0.10.1 for the correction", "known_error": "This sort of defect wasn't checked systematically, but donors' levels deeper than 0.1 eV were 0.4 eV from measured ones on average, and anion vacancies' 0.6 eV, and localised holes were up to 0.8 eV too deep; formation energies were 0.5 eV off for Schottky and Frenkel pairs, nearly all in halides, and a like calculation of neutral oxygen vacancies was 0.8 eV off."}, "notes": ["Charges from +3 to −3 were calculated, in a supercell of 48 atoms whose images lie 10.4 Å apart. There, at one mean-value k-point, away from Γ, VASP relaxed 27 defect structures with PBEsol, and then, with r²SCAN, the best at each charge that the defect held. A relaxation stops, often at its first step in the second functional, once it is predicted to gain under 4 meV more in the first or 8 meV in the second, and that gain is counted. One that runs out of steps may have up to 50 meV left. The size correction (after Kumagai and Oba) uses a static permittivity of 10.0 to 10.7 by axis.", "The remaining notes are on the crystal's structure and ground state.", "The gap in r²SCAN is typically 20 to 30% too narrow, by our tests."], "caution": "Some of these results are doubtful; see the notes after them.", "structure": {"cell": {"a": 4.007, "c": 6.586}, "sites": [["Al", "2b", "1/3", "2/3", 0], ["As", "2b", "1/3", "2/3", 0.3744]], "relaxed_in": "r²SCAN", "starting_structure": "a calculated one from the Alexandria database"}, "values": {"host_band_gap_eV": 2.39, "stable_charges": [3, 1, 0, -1], "further_charges_may_be_stable": true, "transition_levels": [{"charges": "+3/+1", "above_valence_band_eV": 0.14, "below_conduction_band_eV": 2.26}, {"charges": "+1/0", "above_valence_band_eV": null, "below_conduction_band_eV": null}, {"charges": "0/-1", "above_valence_band_eV": 1.16, "below_conduction_band_eV": 1.23, "kind": "hole localised at the defect"}], "formation_energy_with_fermi_level_at_valence_band_top_eV": {"+3": 2.47, "+2": 2.69, "+1": 2.74, "0": 3.19, "-1": 4.35, "-2": 7.29, "-3": 9.63}, "formation_energy_with_fermi_level_in_mid_gap_eV": 3.16, "growth_for_these_energies": {"favours_the_defect": "most", "chemical_potentials_from_elements_at_0_K_eV": {"As": 0.0}, "in_equilibrium_with": ["elemental As"]}, "opposite_growth": {"chemical_potentials_from_elements_at_0_K_eV": {"As": -1.24}, "in_equilibrium_with": ["elemental Al"], "adds_to_formation_energy_eV": 1.24}, "unpaired_electrons": {"+3": 0, "+1": 0, "0": 1, "-1": 0}}, "ground_state": {"method": "r²SCAN", "program": "our DFT code", "energy_above_hull_meV_per_atom": 6, "magnetic_order": "none"}, "notes_on_the_results": {"notes": ["Aligned by the mean electrostatic potential, HSE06's valence-band top lies 0.22 eV below r²SCAN's, and its conduction-band bottom 0.05 eV above r²SCAN's, whose gap is 2.12 eV with the supercell's settings. Unless it is said below, a deep level stays put while those edges move, so its depth changes by that edge's shift.", "The level (+3/+1) takes more than one electron at once, but there the charge +2 lies 0.09 eV higher, so near that a negative U isn't shown. The level (+1/0) isn't settled, since if the localised hole comes out too deep, it comes out too near the valence band. The crossing (+1/−1) doesn't depend on that, and lies 0.81 eV above the valence-band top. At the level (0/−1) the hole is localised on and around one As (one with 3 Al neighbours). Its energy is taken from the orbital that it empties, in the distorted cell with that orbital filled, since r²SCAN would spread it out, and moves with the valence-band top from r²SCAN to HSE06. In our tests holes that spread this far over their neighbours came out 0.2 to 0.3 eV too deep in a cell of the usual size.", "At a charge of −1, it has 3 Al at 2.34 to 2.53 Å and 1 As at 2.50 Å, and one As atom has moved 1.3 Å away from it. At a charge of +1, it has 1 As at 2.38 Å and 3 Al at 2.45 to 2.70 Å, and one As atom has moved 1.3 Å away from it. At a charge of +3, it has 3 Al at 2.71 Å and 6 As at 2.72 to 2.86 Å. At a charge of 0 the defect has the localised hole. 29% of its orbital is on one As, with 42% in all on three more As, up to 4.5 Å away. The first As's 3 bonds to Al, of 2.34 to 2.53 Å, lengthen by between 0.03 and 0.08 Å.", "At a charge of −3 it or the atoms near it can rearrange, but the best such structure that was found misses being stable by 0.50 eV where it comes nearest: it has 6 Al at 2.54 to 2.62 Å and 3 As at 2.93 to 2.96 Å.", "The following capture's numbers are only for information, and aren't settled, since the carrier is loosely trapped, and in GaN such a one's emission came out 0.8 eV too low. At a charge of 0 the defect can capture an electron from the conduction-band bottom, which frees 1.23 eV. The atoms then move, by 1.9 amu^½ Å in mass-weighted distance, and give 0.19 eV to phonons, so the emission peaks at 1.04 eV. Of that relaxation, 0.03 eV is the correction for the cell's size, mostly for the ions' polarisation beyond it. The motion and its forces are only those within the cell. By the forces that set off that motion, the phonons' mean energy is 34 meV, and so the Huang–Rhys factor is 5.6. That makes the band 0.19 eV wide at half its height in the cold, and 0.25 eV at 300 K. The two states' parabolas cross 1.4 eV up, which is the classical barrier to capture without light. Any error in HSE06's gap passes into these energies.", "That near the valence-band top, and at so high a charge, (+3/+1) may not lie in the gap at all, given the error of the correction for the cell's size. The search stops at a charge of +3, though the defect has more electrons to lose. So a level may be missing, and the formation energy too high where the Fermi level is low.", "These numbers aren't settled, and are only for information. Counted from the valence-band top, the runs put the level (+1/0) at 0.45 eV.", "The size correction reaches 2.0 eV, so the energy at a charge of +3 is less sure. The level (+3/+1) lies inside r²SCAN's own valence band, and would leave the gap if it moved with that edge to HSE06's. Only the nearest neighbours are listed, so longer bonds may be left out.", "The remaining notes are on the crystal's structure and ground state.", "The crystal lies 6 meV per atom above another structure of this formula, a measured one (COD 1540257) in space group F-43m."]}, "run_times": {"this_property": ["Our DFT code, r²SCAN single point (4 atoms, 144 k-points): 5 s on 4 vCPUs (Intel Xeon).", "Our DFT code, HSE06 single point with band energies (4 atoms, 144 k-points, bands at 1 k-point): 11 s on 16 vCPUs (Intel Xeon).", "Our DFT code, r²SCAN single point with band energies (4 atoms, 245 k-points, bands at 4 k-points): 6 s on 4 vCPUs (Intel Xeon).", "Our DFT code, r²SCAN DFPT Γ-point phonons, permittivity and Born charges with their ground state (4 atoms, 196 k-points, 600-point k-mesh for the density and further k-points of its own for the field's response): 38 s on 4 vCPUs (AMD EPYC).", "pydefect, finite-size charge corrections, 37 runs: 2 to 5 s each on 4 vCPUs, summing to 1.9 min.", "Its runs, timed or not, include those on the perfect crystal, and any on an element, but not those behind its hull of competing phases."]}}